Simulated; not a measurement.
{"fragment": "Al(CH3CH(CH2)CH3)(acac)", "formula": "AlC9H16O2", "abbreviations": {"CH3CH(CH2)CH3": "isobutyl, C4H9", "acac": "acetylacetonate, C5H7O2"}, "face": "Ni₂Al₃(10-11)", "about": "Part of a network of reactions for the thermal atomic layer deposition of Ni2Al3 on itself. The slab was cut from the crystal at rev-vdW-DF2's lattice (a = 4.023, c = 4.895 Å), and is 8.5 Å thick, with its lowest 56% of atoms held and Al outermost. In rev-vdW-DF2 it had the lowest surface energy of 27 endings of 9 low-index faces that aren't polar, each in its smallest cell, at chemical potentials midway between those of the film's equilibria with its two neighbouring solids. In rev-vdW-DF2's tests of this slab with Cl, CO and an adatom, a finer k-mesh than the energies' moved an energy of adsorption by up to 0.01 eV (0.9%), a wider cell (where the site was the same) by 0.01 eV (0.9%), and more held layers by 0.04 eV (2.9%), where the percentages are of those energies' mean size.", "method": "Plane-wave PAW DFT. rev-vdW-DF2 made the structures and vibrations, from starts that learned potentials proposed, and r²SCAN+rVV10, optB88-vdW and RPBE are single points on those structures. optB88-vdW is close kin to rev-vdW-DF2, so their agreement shows little, and RPBE has no dispersion, so it binds large fragments too weakly. A star marks what is adsorbed. Each fragment is alone in its cell on a clean face, where a film that grows is crowded and rough. Energies are electronic, with no zero-point energy unless they say so. The slab is Al96Ni48, with its lowest 80 atoms held, in a cell of 1.93 nm² by 27.5 Å, with a dipole correction. Its k-mesh is 2×2 shifted for structures and 3×3 for energies, which are extrapolated from a Gaussian smearing of 0.2 eV. Each energy had a search for lower electronic states. rev-vdW-DF2's also tested for a magnet, and the other methods have spin only where it found one. Free molecules and solids were relaxed in rev-vdW-DF2 too, in cells and meshes of their own, and each method has one cutoff for them and the slab. Atoms count as bonded within 1.22 times the sum of their covalent radii plus 0.1 Å, and hollows of different stacking aren't told apart. Wavenumbers are with the slab held still, so by the reduced mass the stretch of a bond to one of its atoms is too low, by up to about half where that atom is much the lighter.", "search": "The learned potential PET-MAD relaxed 112 starts, which were made by docking it at random sites. It then tried 96 changes to the lowest. Another learned potential relaxed 144 more starts. DFT relaxed 4 of the proposed structures.", "known_errors": ["Against 9 binding energies of H, O and small molecules on Ru, Rh and Ir, derived from measurements, the mean absolute error was 0.33 eV (29% of the mean size) in rev-vdW-DF2, 0.49 (43%) in r²SCAN+rVV10, 0.33 (29%) in optB88-vdW and 0.29 (25%) in RPBE. In rev-vdW-DF2, all of them were too strong. RPBE's error is mostly that of NH₃ and two alkanes, which it binds too weakly or not at all. In rev-vdW-DF2, 7 differences between them of over 0.2 eV (0.61 on average) were 25% off, and 100% had the right sign. So rev-vdW-DF2 missed our pass mark (0.2 eV and 25%, with differences under 50% off and 85% right in sign). Trends between faces are barely tested. No measured case had a halogen, a precursor or a large ligand, or was on Mo or a compound.", "In all 26 whole reactions that were checked against tabulated enthalpies (of metal halides, carbonyls and RuO₄), all four methods put the way from the gaseous precursor to the film too far uphill, by a mean 1.6 to 1.9 eV a molecule (47% to 57% of the mean size). Their spread doesn't show this error, and how it's shared among the steps is unknown.", "A random 75 early fragments were searched again, about three times as hard and from another seed. In rev-vdW-DF2 that found a state over 0.1 eV lower (3% of a mean formation energy) in 6 of them, by at most 0.8 eV. The larger ones among them had had about 50 to 65 starts on PET-MAD, where later ones have 112."], "first_starts_that_became_something_else_on_PET-MAD": {"Al(cyclo[C(CH3)(O)C(CH3)(O)CH])(CH3CH(CH2)CH3)*": 2, "Al(acac)* + CH3CH(CH2)CH3*": 1}, "formation_energy_eV": {"reaction": "Al(solid) + 9 CH4(g) + 2 H2O(g) → Al(CH3CH(CH2)CH3)(acac)* + 12 H2(g)", "rev-vdW-DF2": 3.6, "r²SCAN+rVV10": 4.38, "optB88-vdW": 3.04, "RPBE": 7.16, "range": "4.12 eV, 91% of their mean size (1.34 eV without RPBE)", "signs": "agree"}, "in_rev-vdW-DF2": {"bonded": "C to 1 Al (×2); O to 1 Al (×2)", "bonds_to_the_slab_Å": {"C19–Al(s)": [2.08], "O20–Al(s)": [1.86], "C23–Al(s)": [2.07], "O28–Al(s)": [1.84]}, "own_bonds_Å": {"Al1–C2": 1.98, "C2–C5": 1.54, "C5–C7": 1.53, "C5–C11": 1.53, "Al1–C19": 2.47, "C15–C19": 1.52, "Al1–O20": 1.85, "C19–O20": 1.57, "Al1–C21": 2.02, "C19–C21": 1.52, "Al1–C23": 2.48, "C21–C23": 1.52, "C23–C24": 1.51, "Al1–O28": 1.85, "C23–O28": 1.59}, "bader_charge_e": -2.4, "bader_charges_e": {"Al1": 2.31, "C2": -0.68, "C5": 0.08, "C7": 0.02, "C11": 0.02, "C15": 0.02, "C19": -0.27, "O20": -1.4, "C21": -0.55, "C23": -0.28, "C24": 0.03, "O28": -1.4}, "work_function_eV": {"clean": 3.88, "with_it": 3.78}, "largest_move_of_a_slab_atom_Å": 0.37, "poses_and_their_eV_above_it_on_the_structures_mesh": [["C to 1 Al (×2); O to 1 Al (×2)", 0.0], ["Al to 2 Al; O to 1 Al (×2); C to 1 Al", 0.01], ["Al to 3 Al; O to 1 Al (×2); C to 1 Al", 0.12], ["Al to 3 Al; O to 1 Al (×2); C to 1 Al", 0.15]], "structure_Å": "Al1 0.00 0.00 2.98; C2 -0.43 1.70 3.88; H3 -0.46 1.58 4.98; H4 0.43 2.38 3.69; C5 -1.74 2.38 3.43; H6 -1.76 2.36 2.31; C7 -2.97 1.62 3.91; H8 -3.90 2.09 3.55; H9 -2.97 0.57 3.55; H10 -3.01 1.60 5.01; C11 -1.80 3.85 3.84; H12 -2.73 4.33 3.47; H13 -0.94 4.41 3.43; H14 -1.78 3.95 4.93; C15 -1.96 -2.72 3.00; H16 -2.96 -2.60 2.57; H17 -1.96 -2.22 3.99; H18 -1.78 -3.79 3.16; C19 -0.89 -2.14 2.10; O20 -1.31 -0.65 1.84; C21 0.42 -1.97 2.88; H22 0.57 -2.74 3.64; C23 1.69 -1.60 2.13; C24 2.89 -1.69 3.04; H25 3.15 -2.75 3.22; H26 2.70 -1.20 4.01; H27 3.78 -1.21 2.59; O28 1.49 -0.05 1.88; Al(s) -0.83 -2.91 0.17; Al(s) -1.37 -0.20 0.04; Al(s) 1.99 -2.36 0.22; Al(s) 1.38 0.43 0.11"}, "run_times": ["a search for a fragment's poses with the learned potential PET-MAD (172 atoms): 1,610 s on 16 vCPUs (Intel Xeon).", "relaxations with a learned potential, and not DFT (172 atoms): 24 s on one shared H100.", "rev-vdW-DF2 relaxation of a slab, 5 runs (144 to 172 atoms): 128 to 1,627 s each on 16 vCPUs (AMD EPYC, Intel Xeon).", "rev-vdW-DF2 single point on a slab, with a search for lower electronic states, 2 runs (144 atoms): 99 to 707 s each on 16 vCPUs (AMD EPYC, Intel Xeon).", "r²SCAN+rVV10 single point on a slab, with a search for lower electronic states, 2 runs (144 to 172 atoms): 334 to 380 s each on 16 vCPUs (AMD EPYC, Intel Xeon).", "optB88-vdW single point on a slab, with a search for lower electronic states, 2 runs (144 to 172 atoms): 102 to 121 s each on 16 vCPUs (AMD EPYC).", "RPBE single point on a slab, with a search for lower electronic states, 2 runs (144 to 172 atoms): 76 to 104 s each on 16 vCPUs (AMD EPYC).", "a run of the DFT code that needed more memory, 2 runs (172 atoms): 322 to 405 s each on 16 vCPUs (AMD EPYC).", "rev-vdW-DF2 single point on a slab, with a search for lower electronic states, 2 runs (172 atoms): 267 to 586 s each on 32 vCPUs (AMD EPYC, Intel Xeon).", "rev-vdW-DF2 force constants of an adsorbate by finite differences in the DFT code, 5 runs (172 atoms): 925 to 4,629 s each on 16 vCPUs (AMD EPYC, Intel Xeon)."]}